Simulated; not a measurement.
{"subject": "A step of wet etching: the P–O bond of PO(OH)₂–OSi(OH)₃, attacked in water by OH⁻, with 3 further water molecules", "context": "The cluster is a free molecule that stands for one site of phosphosilicate glass, with no lattice to hold it. The etchant is met in TMAH, KOH and ammonia baths. Clusters and etchants are crossed systematically, so this needn't be a workable etch, and one step's rate isn't a film's etch rate.", "cluster_smiles": "O=[P:1](O)(O)[O:2][Si](O)(O)O", "etchant_smiles": "[OH-:3]", "numbered_atoms": "1 is the centre, 2 leaves it, and 3 or an atom like it attacks. Protons on N, O, S and halogens are free to move, so the names are of the starting forms.", "total_charge": -1, "method": {"search": "A learned potential (OrbMol-v2), with a correction for the solvent that we fitted to DFT, searched at random for the complexes, intermediates and saddles, with protons passing directly or by way of the other molecules. It kept only paths on which the named etchant breaks the named bond, though a water may bind the centre too, and which leave the cluster's other bonds whole. So an attack by another of the molecules, on another bond or on a capping group may be faster. Most of that search ran on a quicker network that we taught to copy the potential, which then refined the lowest. All structures are closed shells, so no path by way of radicals, or of the solid's own electrons and holes, was searched.", "structures_and_vibrations": "B3LYP-D4 in PySCF, in a C-PCM continuum of water with SMD's radii (but at least 2 Å for metals), then converged the lowest candidates, followed each saddle downhill to both its ends by relaxations in short steps, and gave the vibrations, by differences of its forces. Its basis is def2-SVP on H to F, and def2-TZVP on heavier atoms without the main groups' f functions, with diffuse functions on N, chalcogens and halogens. Every structure, vibration and energy here is from DFT or beyond. ", "energies": "Final energies are single points by PySCF, in the def2-TZVPD basis with density fitting, in SMD's continuum of water at 25 °C, with SMD18's radii for Br and I and at least 2 Å for each metal. Elements past Kr have def2's scalar-relativistic core potentials, and there is no other relativity, no spin–orbit coupling and no counterpoise correction. The second continuum is C-PCM, with 1.2 times the van der Waals radii (1.32 Å for H, and at least 2.4 Å for metals) and no surface tensions. The values in a vacuum are on the same structures. There most ions with two or more negative charges don't bind their last electrons, which only the basis holds in. CCSD(T) is a composite estimate of its basis limit in a vacuum, with ωB97M-V's solvation energy added: Hartree–Fock in quadruple zeta, MP2's correlation extrapolated from triple and quadruple zeta (both by PySCF), and Psi4's DLPNO-CCSD(T) less its local MP2 in triple zeta, with its normal cut-offs, but for a tight one on pairs and looser ones on triples. The bases are jun-cc-pV(n+d)Z for H, B to F and Al to Cl, cc-pwCVnZ for the d block, and aug-cc-pwCVnZ less its highest diffuse shell for the heavier p block, with core potentials from Cu on. The d block's outer cores and the heavier p block's d shells are correlated, and other cores are frozen. On 14 small reactions of ours, the local approximation was 0.014 eV (0.6% of their mean size) from canonical CCSD(T) on average, and at most 0.04 eV (3%), and bound every complex a little too weakly.", "charges_and_bond_orders": "Charges, Wiberg's bond orders (both in intrinsic atomic orbitals) and frontier levels are ωB97M-V's in SMD. Atoms are numbered by their lines in that point's own structure, and angles are in degrees.", "free_energies": "A free energy adds to each method's energy the zero-point and thermal terms of a rigid rotor and harmonic oscillator, with Grimme's free-rotor entropy for soft modes, at 1 mol/L. Each state is the lowest arrangement that was found for it, with no symmetry number or entropy of conformers, so values are for one bond. Changes of conformer and of hydrogen bonds, the moves of protons away from an intermediate's centre or within the reactants' and products' complexes, and a metal's uptake of water are all taken to be fast.", "barriers_and_rates": "The barrier is the largest rise in free energy along the path, from the separate reactants, their complex, or any intermediate that is reached before that rise's top. B3LYP-D4, with estimated thermal terms, judges which minima off the path are so reached. But where such a minimum seemed deep enough to raise the barrier, and its way in lay within about 30 kJ/mol of that top, ωB97M-V at 25 °C settles it for all methods. Every method's barrier is along the path that is lowest by ωB97M-V, which needn't be its own lowest. Rates are Eyring's, with no tunnelling or recrossing. The continuum is that of pure water at 25 °C at every temperature, which is a rough stand-in for a hot or concentrated bath, and its own entropy is counted in the energy. Bringing molecules together costs a gas's entropy here, so a barrier from the separate reactants probably grows too fast with temperature, by roughly 15 kJ/mol in 100 K, and these rates give no reliable activation energy."}, "known_errors": "These calculations missed their check against measurements, in every method. On 31 measured rates of molecules in water, ωB97M-V's barriers are 13 kJ/mol (17%) off on average, which is over a hundredfold in rate. It orders 49 of 53 clearly different pairs of molecules' rates rightly, but its differences are about as far off as the measured ones are large. Against 19 etch rates of Si, Ge and their compounds, each taken as one site's barrier, it's 27 kJ/mol (30%) off, and orders only 16 of 21 clear pairs rightly, so it doesn't predict selectivities. Its 22 activation energies are 30 kJ/mol (51%) too low on average. No molecule tested an oxidation, fluoride's attack on Si, or any bond of Si or Ge but Si–O, and nothing tested HfO₂, ZrO₂, a low-k film or any III–V compound but AlN. For 11 hydrolyses on phosphorus, ωB97M-V's barriers are 12 kJ/mol (12%) off on average. Water's own path also runs in such a bath, so a barrier above water's doesn't mean that this etchant slows the step. In our own tests, three new searches in place of the one, with an earlier and less thorough way of following them up, moved 102 barriers by 4 kJ/mol (6%) on average, 13 of them by over 10, and by at most 26. Converging and vibrating the structures again in a triple-zeta basis on every atom moved 21 smaller cases' barriers by 1.2 kJ/mol (1.4%) on average, and by at most 4. The forces leave out the grid's response. Adding it, on a finer grid, moved 34 structures' free energies by 0.3 kJ/mol on average (0.4% of a typical barrier), and by at most 3.", "separate_reactants": {"about": "The zero of every level is the cluster alone at 1 mol/L, and the etchant together with its waters at 1 mol/L, each in the continuum.", "cluster": {"centre": "P2", "centre's_charge": 2.28, "centre's_neighbours": [{"atoms": "P2–O5", "group": "O(Si), which leaves", "length_ang": 1.571, "bond_order": 0.75, "charge": -0.98, "hydrogen_bonds_accepted": 0}, {"atoms": "P2–O1", "group": "OH", "length_ang": 1.581, "bond_order": 0.79, "charge": -0.85, "hydrogen_bonds_accepted": 0, "angle_from_the_leaving_atom": 106}, {"atoms": "P2–O3", "group": "O", "length_ang": 1.468, "bond_order": 1.23, "charge": -1.06, "hydrogen_bonds_accepted": 0, "angle_from_the_leaving_atom": 115}, {"atoms": "P2–O4", "group": "OH", "length_ang": 1.585, "bond_order": 0.77, "charge": -0.85, "hydrogen_bonds_accepted": 0, "angle_from_the_leaving_atom": 101}], "highest_filled_eV": -11.441, "lowest_empty_eV": 0.511}, "etchant_with_its_waters": {"molecules": "OH⁻ + 3 H₂O", "highest_filled_eV": -9.85}}, "mechanism": "direct: no adduct of the new group was found to lie on the path", "lowest_path_found": [{"point": "the reactants' complex", "molecules": "SiH₄PO₇⁻ + 4 H₂O", "free_energy_at_25_C_kJ_per_mol": {"ωB97M-V": -94.6, "PBE0-D3(BJ)": -97.9, "r²SCAN-D4": -98.8, "LC-ωPBE-D3(BJ)": -89.6, "ωB97M-V in C-PCM": -97.3}, "energy_without_thermal_terms_by_ωB97M-V_kJ_per_mol": -179.7, "centre": "P2", "centre's_charge": 2.23, "centre's_neighbours": [{"atoms": "P2–O5", "group": "O(Si), which leaves", "length_ang": 1.601, "bond_order": 0.69, "charge": -1.0, "hydrogen_bonds_accepted": 0}, {"atoms": "P2–O1", "group": "O", "length_ang": 1.499, "bond_order": 1.08, "charge": -1.08, "hydrogen_bonds_accepted": 1, "angle_from_the_leaving_atom": 109}, {"atoms": "P2–O3", "group": "OH", "length_ang": 1.602, "bond_order": 0.74, "charge": -0.89, "hydrogen_bonds_accepted": 0, "angle_from_the_leaving_atom": 104}, {"atoms": "P2–O4", "group": "O", "length_ang": 1.503, "bond_order": 1.06, "charge": -1.08, "hydrogen_bonds_accepted": 1, "angle_from_the_leaving_atom": 106}]}, {"point": "saddle 1", "what": "Between the two ends of its descents, P2–O11 forms, P2–O5 breaks and H14 moves from O10 to O5.", "unstable_mode_per_cm": "125i", "that_mode_mostly_changes": ["P2–O11", "P2–O5"], "free_energy_at_25_C_kJ_per_mol": {"ωB97M-V": 31.2, "PBE0-D3(BJ)": 35.7, "r²SCAN-D4": 23.9, "LC-ωPBE-D3(BJ)": 48.8, "ωB97M-V in C-PCM": 30.8}, "energy_without_thermal_terms_by_ωB97M-V_kJ_per_mol": -43.1, "centre": "P2", "centre's_charge": 2.16, "centre's_neighbours": [{"atoms": "P2–O5", "group": "OH(Si), which leaves", "length_ang": 2.407, "bond_order": 0.12, "charge": -0.91, "hydrogen_bonds_accepted": 0}, {"atoms": "P2–O1", "group": "O", "length_ang": 1.489, "bond_order": 1.14, "charge": -1.03, "hydrogen_bonds_accepted": 1, "angle_from_the_leaving_atom": 91}, {"atoms": "P2–O3", "group": "O", "length_ang": 1.488, "bond_order": 1.15, "charge": -1.03, "hydrogen_bonds_accepted": 1, "angle_from_the_leaving_atom": 93}, {"atoms": "P2–O4", "group": "O", "length_ang": 1.487, "bond_order": 1.15, "charge": -1.02, "hydrogen_bonds_accepted": 1, "angle_from_the_leaving_atom": 92}, {"atoms": "P2–O11", "group": "OH₂", "length_ang": 2.639, "bond_order": 0.07, "charge": -0.78, "hydrogen_bonds_accepted": 0, "angle_from_the_leaving_atom": 178}]}, {"point": "the products' complex", "molecules": "H₂PO₄⁻ + SiH₄O₄ + 3 H₂O", "free_energy_at_25_C_kJ_per_mol": {"ωB97M-V": -91.3, "PBE0-D3(BJ)": -95.4, "r²SCAN-D4": -98.3, "LC-ωPBE-D3(BJ)": -85.8, "ωB97M-V in C-PCM": -96.2}, "energy_without_thermal_terms_by_ωB97M-V_kJ_per_mol": -177.2, "centre": "P2", "centre's_charge": 2.23, "centre's_neighbours": [{"atoms": "P2–O5", "group": "OH(Si), which leaves", "length_ang": 3.404, "bond_order": 0, "charge": -0.92, "hydrogen_bonds_accepted": 1}, {"atoms": "P2–O1", "group": "O", "length_ang": 1.51, "bond_order": 1.02, "charge": -1.04, "hydrogen_bonds_accepted": 2}, {"atoms": "P2–O3", "group": "O", "length_ang": 1.505, "bond_order": 1.06, "charge": -1.08, "hydrogen_bonds_accepted": 1}, {"atoms": "P2–O4", "group": "OH", "length_ang": 1.603, "bond_order": 0.74, "charge": -0.86, "hydrogen_bonds_accepted": 0}, {"atoms": "P2–O10", "group": "OH", "length_ang": 1.596, "bond_order": 0.76, "charge": -0.9, "hydrogen_bonds_accepted": 0}]}], "barrier": {"at_25_C_kJ_per_mol": {"ωB97M-V": 125.9, "PBE0-D3(BJ)": 133.6, "r²SCAN-D4": 122.7, "LC-ωPBE-D3(BJ)": 138.3, "ωB97M-V in C-PCM": 128.2}, "range_over_the_methods_kJ_per_mol": 15.6, "that_range_as_percent_of_ωB97M-V's_barrier": 12, "by_ωB97M-V_it_runs": "from the reactants' complex to saddle 1", "its_parts_by_ωB97M-V_kJ_per_mol": {"energy_in_a_vacuum": 117.7, "the_continuum": 18.9, "zero_point_energy": -7.1, "thermal_enthalpy": 3.3, "minus_T_times_entropy": -6.9}, "the_same_rise_by_the_structures'_B3LYP-D4_kJ_per_mol": 122.2}, "rates": [{"celsius": 25, "barrier_by_ωB97M-V_kJ_per_mol": 125.9, "log10_of_the_rate_per_second_with_1_mol_per_L_of_etchant": {"ωB97M-V": -9.3, "PBE0-D3(BJ)": -10.6, "r²SCAN-D4": -8.7, "LC-ωPBE-D3(BJ)": -11.4, "ωB97M-V in C-PCM": -9.7}, "log10_of_the_dilute_rate_constant_from_the_separate_reactants_by_ωB97M-V_L_per_mol_s": 7.3}, {"celsius": 80, "barrier_by_ωB97M-V_kJ_per_mol": 124.9, "log10_of_the_rate_per_second_with_1_mol_per_L_of_etchant": {"ωB97M-V": -5.6, "PBE0-D3(BJ)": -6.8, "r²SCAN-D4": -5.1, "LC-ωPBE-D3(BJ)": -7.5, "ωB97M-V in C-PCM": -6.0}}], "another_path": {"mechanism": "dissociative: the bond breaks before the new group binds", "points": ["the reactants' complex", {"point": "held point 1", "what": "No lower saddle was found for this part, in which P2–O5 breaks, H14 moves from O1 to O10, H20 moves from O10 to O12 and H23 moves from O12 to O5. In its place this is the structure relaxed with P2–O5 held apart, from which DFT falls to the bonded side when it's let go.", "force_left_on_that_bond_eV_per_ang": 0.14, "free_energy_at_25_C_kJ_per_mol": {"ωB97M-V": 43.3, "PBE0-D3(BJ)": 39.7, "r²SCAN-D4": 32.5, "LC-ωPBE-D3(BJ)": 59.0, "ωB97M-V in C-PCM": 36.7}, "energy_without_thermal_terms_by_ωB97M-V_kJ_per_mol": -30.9, "centre": "P2", "centre's_charge": 2.16, "centre's_neighbours": [{"atoms": "P2–O5", "group": "OH(Si), which leaves", "length_ang": 3.325, "bond_order": 0, "charge": -0.95, "hydrogen_bonds_accepted": 0}, {"atoms": "P2–O1", "group": "O", "length_ang": 1.481, "bond_order": 1.22, "charge": -1.0, "hydrogen_bonds_accepted": 1, "angle_from_the_leaving_atom": 98}, {"atoms": "P2–O3", "group": "O", "length_ang": 1.49, "bond_order": 1.15, "charge": -0.98, "hydrogen_bonds_accepted": 2, "angle_from_the_leaving_atom": 83}, {"atoms": "P2–O4", "group": "O", "length_ang": 1.477, "bond_order": 1.26, "charge": -1.02, "hydrogen_bonds_accepted": 0, "angle_from_the_leaving_atom": 90}]}, {"point": "intermediate 1", "what": "an intermediate with the bond broken and nothing in its place", "molecules": "SiH₄O₄ + PO₃⁻ + 4 H₂O", "free_energy_at_25_C_kJ_per_mol": {"ωB97M-V": 43.0, "PBE0-D3(BJ)": 40.0, "r²SCAN-D4": 30.6, "LC-ωPBE-D3(BJ)": 60.1, "ωB97M-V in C-PCM": 40.7}, "energy_without_thermal_terms_by_ωB97M-V_kJ_per_mol": -36.8, "centre": "P2", "centre's_charge": 2.15, "centre's_neighbours": [{"atoms": "P2–O5", "group": "OH(Si), which leaves", "length_ang": 3.591, "bond_order": 0, "charge": -0.91, "hydrogen_bonds_accepted": 1}, {"atoms": "P2–O1", "group": "O", "length_ang": 1.489, "bond_order": 1.17, "charge": -0.98, "hydrogen_bonds_accepted": 2, "angle_from_the_leaving_atom": 46}, {"atoms": "P2–O3", "group": "O", "length_ang": 1.48, "bond_order": 1.23, "charge": -1.0, "hydrogen_bonds_accepted": 1, "angle_from_the_leaving_atom": 96}, {"atoms": "P2–O4", "group": "O", "length_ang": 1.48, "bond_order": 1.23, "charge": -0.99, "hydrogen_bonds_accepted": 1, "angle_from_the_leaving_atom": 125}]}, {"point": "held point 2", "what": "No lower saddle was found for this part, in which P2–O12 forms. In its place this is the structure relaxed with P2–O12 held apart, from which DFT falls to the bonded side when it's let go.", "force_left_on_that_bond_eV_per_ang": 0.12, "free_energy_at_25_C_kJ_per_mol": {"ωB97M-V": 40.7, "PBE0-D3(BJ)": 37.6, "r²SCAN-D4": 29.9, "LC-ωPBE-D3(BJ)": 56.5, "ωB97M-V in C-PCM": 34.3}, "energy_without_thermal_terms_by_ωB97M-V_kJ_per_mol": -32.8, "note": "By ωB97M-V, with the thermal terms, it lies under a neighbouring minimum, and so is no barrier from that side.", "centre": "P2", "centre's_charge": 2.16, "centre's_neighbours": [{"atoms": "P2–O5", "group": "OH(Si), which leaves", "length_ang": 3.868, "bond_order": 0, "charge": -0.94, "hydrogen_bonds_accepted": 0}, {"atoms": "P2–O1", "group": "O", "length_ang": 1.489, "bond_order": 1.15, "charge": -0.97, "hydrogen_bonds_accepted": 2, "angle_from_the_leaving_atom": 32}, {"atoms": "P2–O3", "group": "O", "length_ang": 1.482, "bond_order": 1.21, "charge": -0.99, "hydrogen_bonds_accepted": 1, "angle_from_the_leaving_atom": 91}, {"atoms": "P2–O4", "group": "O", "length_ang": 1.476, "bond_order": 1.26, "charge": -1.02, "hydrogen_bonds_accepted": 0, "angle_from_the_leaving_atom": 146}, {"atoms": "P2–O12", "group": "OH₂", "length_ang": 3.326, "bond_order": 0, "charge": -0.79, "hydrogen_bonds_accepted": 1, "angle_from_the_leaving_atom": 75}]}, "the products' complex"], "barrier_at_25_C_kJ_per_mol": {"ωB97M-V": 137.9, "PBE0-D3(BJ)": 137.9, "r²SCAN-D4": 131.4, "LC-ωPBE-D3(BJ)": 149.6, "ωB97M-V in C-PCM": 138.0}}, "net_reaction": {"about": "That bond's reaction with the neutral reagent, between separate molecules in the continuum with no explicit water, each at 1 mol/L but for water, which is pure. Against eight measured equilibria, ωB97M-V's net reactions are 28 kJ/mol (109%) too favourable for the four in which HF replaces a borate's OH, and 6 (47%) off on average for the rest.", "smiles": "O + O=P(O)(O)O[Si](O)(O)O >> O=P(O)(O)O + O[Si](O)(O)O", "free_energy_at_25_C_kJ_per_mol": {"ωB97M-V": -7.4, "PBE0-D3(BJ)": -7.0, "r²SCAN-D4": -8.4, "LC-ωPBE-D3(BJ)": -5.6, "CCSD(T)": -5.8, "ωB97M-V in C-PCM": -5.6}, "energy_without_thermal_terms_by_ωB97M-V_kJ_per_mol": 11.2}, "starts_in_the_search": 9062, "series": ["PO(OH)₂ bound to a bridge, in which what changes is the group that leaves", "PO(OH)₂–OSi(OH)₃ with each etchant"], "structures_ang": {"the separate cluster": ["O -0.582 2.115 -0.240", "P 0.172 1.199 -1.285", "O 1.062 1.993 -2.139", "O -0.923 0.339 -2.044", "O 0.894 0.078 -0.455", "Si 0.481 -0.945 0.788", "O 0.092 -2.417 0.239", "O -0.746 -0.121 1.479", "O 1.769 -1.212 1.728", "H -0.997 1.615 0.496", "H -1.496 0.835 -2.657", "H -0.673 -2.530 -0.346", "H -1.244 -0.471 2.234", "H 2.190 -0.479 2.203"], "the reactants' complex": ["O -2.008 -0.574 -2.288", "P -1.172 0.300 -1.401", "O 0.170 0.629 -2.210", "O -1.787 1.558 -0.856", "O -0.676 -0.544 -0.134", "Si 0.481 -1.552 0.470", "O 0.299 -1.600 2.086", "O 0.278 -3.065 -0.080", "O 1.952 -0.996 0.025", "O -0.200 2.544 1.084", "O -1.193 -3.158 -2.324", "O 1.894 1.705 -0.427", "O 0.283 0.854 3.192", "H -0.391 3.477 1.260", "H 1.254 2.154 0.183", "H 0.303 -0.719 2.551", "H -0.249 -3.172 -0.921", "H 2.065 -0.021 -0.075", "H -1.550 -2.230 -2.358", "H -0.866 2.244 0.404", "H 0.842 1.132 -1.678", "H 2.616 2.328 -0.592", "H -1.971 -3.727 -2.223", "H 0.054 1.487 2.467", "H -0.428 0.948 3.844"], "saddle 1": ["O 0.265 -2.549 -0.184", "P -0.570 -1.438 0.350", "O -1.383 -0.612 -0.584", "O -0.704 -1.245 1.818", "O 1.306 0.068 0.253", "Si 2.288 0.069 -1.070", "O 2.315 -1.480 -1.588", "O 1.758 1.149 -2.168", "O 3.824 0.554 -0.765", "O 0.210 2.359 0.943", "O -2.563 -3.162 0.498", "O -1.594 1.197 2.659", "O -0.808 1.810 -1.624", "H 0.946 0.954 0.574", "H -0.270 2.441 0.093", "H 1.596 -2.036 -1.198", "H 0.809 1.430 -2.095", "H 4.407 -0.053 -0.286", "H -0.469 2.048 1.591", "H -2.741 -3.468 -0.405", "H -3.356 -2.658 0.738", "H -1.308 0.281 2.419", "H -1.370 1.295 3.597", "H -1.459 2.112 -2.274", "H -1.127 0.933 -1.291"], "the products' complex": ["O 1.766 -0.204 -1.095", "P 1.229 1.123 -1.574", "O -0.089 1.078 -2.299", "O 2.383 1.750 -2.493", "O -1.796 -0.173 -0.702", "Si -1.480 -1.758 -0.393", "O -2.540 -2.770 -1.133", "O -1.628 -1.999 1.212", "O -0.034 -2.175 -1.017", "O 1.164 2.169 -0.370", "O -1.026 1.751 1.095", "O 2.341 -0.706 1.502", "O -0.109 -0.360 2.691", "H -1.244 0.279 -1.404", "H 2.142 2.592 -2.915", "H -3.440 -2.831 -0.781", "H -1.076 -1.418 1.809", "H 0.672 -1.473 -1.062", "H 0.344 2.076 0.198", "H -1.484 1.104 0.505", "H -1.652 2.475 1.249", "H 3.006 -0.070 1.804", "H 2.176 -0.476 0.551", "H 0.798 -0.473 2.309", "H -0.423 0.489 2.314"], "held point 1": ["O -2.402 1.613 -0.179", "P -1.542 2.069 0.938", "O -0.116 2.408 0.666", "O -2.080 2.221 2.305", "O -0.232 -0.871 1.775", "Si 1.369 -0.843 1.455", "O 2.253 -1.739 2.512", "O 1.861 0.714 1.593", "O 1.730 -1.534 0.025", "O -1.911 -0.688 -1.721", "O 0.796 -0.388 -2.219", "O -1.804 -2.461 0.323", "O 1.033 2.265 -1.838", "H -2.099 0.144 -1.239", "H -0.963 -0.611 -1.976", "H 2.217 -1.501 3.449", "H 1.216 1.396 1.304", "H 1.399 -1.121 -0.815", "H 1.192 -0.660 -3.061", "H -1.908 -1.856 -0.460", "H 0.941 0.594 -2.147", "H -2.695 -2.556 0.693", "H -0.822 -1.506 1.281", "H 1.951 2.551 -1.714", "H 0.616 2.359 -0.949"], "intermediate 1": ["O -0.594 -1.740 1.110", "P 0.201 -1.072 2.177", "O 1.593 -1.510 2.425", "O -0.405 0.026 2.964", "O 0.411 -1.192 -1.406", "Si -0.310 0.197 -1.922", "O -0.061 1.420 -0.869", "O 0.376 0.603 -3.349", "O -1.915 0.007 -2.127", "O 2.244 1.538 0.442", "O 2.958 -1.065 -0.106", "O -1.889 1.798 1.253", "O -3.041 -0.556 0.270", "H 2.606 0.629 0.291", "H 0.044 -1.567 -0.574", "H 0.814 1.484 -0.385", "H 0.335 -0.023 -4.087", "H -2.430 -0.225 -1.306", "H 2.069 1.583 1.395", "H 2.666 -1.419 0.756", "H 2.172 -1.183 -0.681", "H -1.424 1.295 1.951", "H -1.266 1.764 0.494", "H -2.317 -1.116 0.620", "H -2.836 0.325 0.663"], "held point 2": ["O 0.530 -1.708 1.000", "P 0.847 -1.048 2.297", "O 2.039 -0.173 2.393", "O -0.009 -1.303 3.472", "O 1.089 -1.009 -1.563", "Si 0.385 0.395 -2.015", "O 0.613 1.542 -0.860", "O 1.145 0.742 -3.427", "O -1.211 0.304 -2.311", "O 2.957 1.482 0.401", "O -2.030 -2.615 0.439", "O -1.090 1.473 1.321", "O -2.816 -0.045 -0.212", "H 3.635 1.037 -0.129", "H 0.955 -1.287 -0.626", "H 1.516 1.567 -0.430", "H 0.812 1.481 -3.958", "H -1.842 0.177 -1.543", "H 2.716 0.837 1.106", "H -1.111 -2.376 0.696", "H -2.428 -2.978 1.245", "H -1.291 2.363 1.646", "H -0.468 1.600 0.567", "H -2.619 -0.973 0.059", "H -2.325 0.515 0.434"]}, "run_times": ["search by a learned potential (OrbMol-v2) plus a model of solvation (25 atoms): 680 s on 32 vCPUs (AMD EPYC).", "convergence of saddles, with the descents to their ends, by B3LYP-D4 in C-PCM water, in PySCF, 3 runs (25 atoms): 570 to 1,012 s each on 8 vCPUs (AMD EPYC).", "relaxation of the lowest candidates by B3LYP-D4 in C-PCM water, in PySCF, 4 runs (14 to 25 atoms): 173 to 552 s each on 8 vCPUs (AMD EPYC, Intel Xeon).", "vibrations by B3LYP-D4 in C-PCM water, in PySCF, 7 runs (14 to 25 atoms): 196 to 1,141 s each on 16 vCPUs (AMD EPYC, Intel Xeon).", "search by a learned potential (OrbMol-v2) plus a model of solvation, 2 runs (11 to 14 atoms): 189 to 298 s each on 16 vCPUs (AMD EPYC).", "relaxation of the lowest candidates by B3LYP-D4 in C-PCM water, in PySCF, 4 runs (3 to 11 atoms): 17 to 108 s each on 4 vCPUs (AMD EPYC).", "vibrations by B3LYP-D4 in C-PCM water, in PySCF, 4 runs (3 to 11 atoms): 7 to 101 s each on 4 vCPUs (AMD EPYC).", "search by a learned potential (OrbMol-v2) plus a model of solvation, 3 runs (3 to 9 atoms): 10 to 208 s each on 4 vCPUs (AMD EPYC).", "def2-TZVPD single points in PySCF, in four functionals in SMD water, and in ωB97M-V also in C-PCM and a vacuum, 11 runs (3 to 25 atoms): 18 to 1,325 s each on 4 vCPUs (AMD EPYC, Intel Xeon)."]}